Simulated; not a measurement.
{"formula": "CsBa2Ta3O10", "space_group": "P4/mmm", "property": "point defect", "of": {"defect": "Sr on Cs's site"}, "method": {"name": "HSE06 supercell at one k-point, with the atoms held where r²SCAN left them after a search in PBEsol, and corrected for its size", "program": "VASP 6.6.1, with our DFT code for the band gap and the permittivities, and pydefect 0.10.1 for the correction"}, "notes": ["Charges from +1 to −1 were calculated, in a supercell of 128 atoms whose images lie 11.2 Å apart. There, at one mean-value k-point, away from Γ, VASP relaxed ten defect structures with PBEsol, and then, with r²SCAN, the best at each charge that the defect held. A relaxation stops, often at its first step in the second functional, once it is predicted to gain under 4 meV more in the first or 8 meV in the second, and that gain is counted. One that runs out of steps may have up to 50 meV left. The size correction (after Kumagai and Oba) uses a static permittivity of 15 to 35 by axis.", "Only the nearest neighbours are listed, so longer bonds may be left out.", "A shallow level's depth isn't the hybrid's own, since the model takes its mass and permittivity from the study in r²SCAN. In such a compound of Ta, HSE06's gap may be too wide as well as too narrow, and the levels' depths err with it.", "The remaining notes are on the crystal's structure and ground state.", "The gap in r²SCAN is typically 20 to 30% too narrow, by our tests."], "caution": "Some of these results are doubtful; see the notes after them.", "structure": {"cell": {"a": 3.963, "c": 15.901}, "sites": [["Cs", "1a", 0, 0, 0], ["Ba", "2g", 0, 0, 0.3566], ["Ta", "1d", 0.5, 0.5, 0.5], ["Ta", "2h", 0.5, 0.5, 0.2109], ["O", "2e", 0, 0.5, 0.5], ["O", "2h", 0.5, 0.5, 0.1001], ["O", "2h", 0.5, 0.5, 0.376], ["O", "4i", 0, 0.5, 0.2357]], "relaxed_in": "r²SCAN", "starting_structure": "a calculated one, made by putting other elements into a structure from the Materials Project or the Crystallography Open Database and relaxing it with the learned potential PET-OMat"}, "values": {"host_band_gap_eV": 3.38, "stable_charges": [1, 0], "transition_levels": [{"charges": "+1/0", "above_valence_band_eV": 3.38, "below_conduction_band_eV": 0.0, "kind": "shallow donor"}]}, "ground_state": {"method": "r²SCAN", "program": "our DFT code", "energy_above_hull_meV_per_atom": 0, "magnetic_order": "none"}, "notes_on_the_results": {"notes": ["VASP then ran HSE06 on two of the defect's structures and on the perfect cell, with the atoms held. Those are the states that were stable in r²SCAN or might become so, and the hybrid hasn't tested any other charge. The valence-band top is the perfect cell's highest level, moved by r²SCAN's step from its k-point to the true top, and the gap of 3.4 eV is HSE06's by our DFT code. These values leave out spin–orbit coupling, which hardly changes the ground state's gap.", "As the Fermi level rises through the gap, the defect's charge goes from +1 to 0. (+1/0) is shallow: no deeper state of its electron was found, and a hydrogen-like model with a calculated band mass of 0.44 free-electron masses binds it by under 0.01 eV. No negative state was found to be stable in the gap.", "Counting from the valence-band top, the study from r²SCAN's energies, in the same gap, has (+1/0) shallow, under 0.01 eV from the conduction-band bottom by a hydrogen-like model.", "At a charge of +1, it has 4 O at 2.56 Å, where Cs had 8 O at 3.22 Å (of which 4 O are now 3.72 Å away), and lies 1.0 Å off the site.", "In HSE06 some of the charge is in a band at a charge of 0, so that state is left out.", "At a charge of −1 the extra electrons spread widely from each of the search's usual starting structures that settled in PBEsol, whose conduction band lies too low. So three distorted starting structures were relaxed again at a k-point where that band lies 1.02 eV higher. None gave a settled structure with those electrons localised in the gap. A DX centre isn't ruled out.", "These further numbers aren't settled. A state at a charge of 0 isn't counted, since some of the charge is in a band. If it is counted, then by HSE06's own states, at +1 and 0, (+1/0) lies 0.26 eV inside the conduction band. The energy of so spread an electron depends on the cell. At its one k-point, the perfect crystal's lowest empty level lies 0.39 eV above the conduction-band bottom, and the electron gains up to 0.07 eV by exchange with itself."], "on_the_method": {"known_error": "Twenty donors' levels were 0.13 eV from measured ones on average, but the eight deeper than 0.1 eV were 0.3 off and the worst 1.2."}}, "run_times": {"this_property": ["Our DFT code, HSE06 single point with band energies (16 atoms, 36 k-points, bands at 3 k-points): 77 s on 16 vCPUs (Intel Xeon).", "Our DFT code, r²SCAN single point with band energies (16 atoms, 98 k-points, bands at 4 k-points): 19 s on 4 vCPUs (Intel Xeon).", "Our DFT code, r²SCAN DFPT Γ-point phonons, permittivity and Born charges with their ground state (16 atoms, 64 k-points, further k-points of its own for the field's response): 50 s on 16 vCPUs (Intel Xeon).", "pydefect, finite-size charge corrections, 13 runs: 2 to 5 s each on 4 vCPUs, summing to 40 s.", "Its runs, timed or not, include those on the perfect crystal, and the semilocal search for the defect's structures."]}}